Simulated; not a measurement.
{"formula": "Zn4MnS5", "space_group": "P3m1", "property": "electric field gradients and quadrupole couplings", "method": {"name": "r²SCAN", "program": "dft", "known_error": "In our tests on 74 crystals, none a known magnet or with a U, 83 quadrupole couplings lay typically 10% from the measured ones, but small ones can be far off, and in four salts with nearly degenerate d orbitals Fe's Mössbauer splittings were mostly 1.6 to 3 times too large."}, "notes": ["The gradients are for atoms at rest. Vzz is the tensor's principal value of largest size. A coupling is the size of eQVzz/h, for the isotope's tabulated quadrupole moment Q (Stone, IAEA, INDC(NDS)-0833, 2021). A site's number counts its element's sites in the structure's order.", "The gradients are those of the magnetic state, whose order, uneven filling of the orbitals or slight distortion can give a site a gradient or an asymmetry that the structure's symmetry forbids. Where it makes a site's atoms differ, the largest is given. An NQR line leaves out the hyperfine field of that order, which would split it.", "The remaining notes are on the crystal's structure and ground state.", "A non-collinear magnetic order, of which none was calculated, may be lower.", "r²SCAN can choose the wrong magnetic order, or give one to a crystal that really has none."], "caution": "Some of these results are doubtful; see the notes after them.", "structure": {"cell": {"a": 3.822, "c": 31.553}, "sites": [["Zn", "1a", 0, 0, 0], ["Zn", "1a", 0, 0, 0.1974], ["Zn", "1a", 0, 0, 0.3948], ["Zn", "1a", 0, 0, 0.5922], ["Zn", "1a", 0, 0, 0.7961], ["Zn", "1b", "1/3", "2/3", 0.0987], ["Zn", "1b", "1/3", "2/3", 0.2961], ["Zn", "1b", "1/3", "2/3", 0.4936], ["Mn", "1b", "1/3", "2/3", 0.6946], ["Mn", "1b", "1/3", "2/3", 0.8984], ["S", "1a", 0, 0, 0.0741], ["S", "1a", 0, 0, 0.2715], ["S", "1a", 0, 0, 0.469], ["S", "1a", 0, 0, 0.6663], ["S", "1a", 0, 0, 0.8702], ["S", "1b", "1/3", "2/3", 0.1728], ["S", "1b", "1/3", "2/3", 0.3702], ["S", "1b", "1/3", "2/3", 0.5677], ["S", "1b", "1/3", "2/3", 0.7711], ["S", "1b", "1/3", "2/3", 0.975]], "relaxed_in": "r²SCAN", "starting_structure": "a calculated one from the Materials Project"}, "values": {"sites": {"Zn1": {"Vzz_1e21_V_per_m2": -0.3, "asymmetry": 0.27, "isotope": "67Zn", "quadrupole_coupling_size_MHz": 0.894, "highest_NQR_line_MHz": 0.265}, "Zn2": {"Vzz_1e21_V_per_m2": 0.055, "asymmetry": 0.33, "isotope": "67Zn", "quadrupole_coupling_size_MHz": 0.162, "highest_NQR_line_MHz": 0.048}, "Zn3": {"Vzz_1e21_V_per_m2": 0.056, "asymmetry": 0.26, "isotope": "67Zn", "quadrupole_coupling_size_MHz": 0.166, "highest_NQR_line_MHz": 0.049}, "Zn4": {"Vzz_1e21_V_per_m2": 0.48, "asymmetry": 0.05, "isotope": "67Zn", "quadrupole_coupling_size_MHz": 1.42, "highest_NQR_line_MHz": 0.424}, "Zn5": {"Vzz_1e21_V_per_m2": 0.178, "asymmetry": 0.27, "isotope": "67Zn", "quadrupole_coupling_size_MHz": 0.525, "highest_NQR_line_MHz": 0.155}, "Zn6": {"Vzz_1e21_V_per_m2": 0.055, "asymmetry": 0.1, "isotope": "67Zn", "quadrupole_coupling_size_MHz": 0.163, "highest_NQR_line_MHz": 0.049}, "Zn7": {"Vzz_1e21_V_per_m2": 0.053, "asymmetry": 0.21, "isotope": "67Zn", "quadrupole_coupling_size_MHz": 0.155, "highest_NQR_line_MHz": 0.046}, "Zn8": {"Vzz_1e21_V_per_m2": 0.05, "asymmetry": 0.54, "isotope": "67Zn", "quadrupole_coupling_size_MHz": 0.147, "highest_NQR_line_MHz": 0.042}, "Mn1": {"Vzz_1e21_V_per_m2": -0.53, "asymmetry": 0.73, "Vzz_axis": "at 33° to its shortest bond (to S)", "isotope": "55Mn", "quadrupole_coupling_size_MHz": 4.25, "highest_NQR_line_MHz": 1.18}, "Mn2": {"Vzz_1e21_V_per_m2": -0.52, "asymmetry": 0.79, "Vzz_axis": "at 31° to its shortest bond (to S)", "isotope": "55Mn", "quadrupole_coupling_size_MHz": 4.17, "highest_NQR_line_MHz": 1.14}, "S1": {"Vzz_1e21_V_per_m2": -0.115, "asymmetry": 0.89, "isotope": "33S", "quadrupole_coupling_size_MHz": 0.193, "highest_NQR_line_MHz": 0.108}, "S2": {"Vzz_1e21_V_per_m2": -0.101, "asymmetry": 0.48, "isotope": "33S", "quadrupole_coupling_size_MHz": 0.169, "highest_NQR_line_MHz": 0.088}, "S3": {"Vzz_1e21_V_per_m2": -0.106, "asymmetry": 0.64, "isotope": "33S", "quadrupole_coupling_size_MHz": 0.177, "highest_NQR_line_MHz": 0.095}, "S4": {"Vzz_1e21_V_per_m2": 3.19, "asymmetry": 0.17, "isotope": "33S", "quadrupole_coupling_size_MHz": 5.36, "highest_NQR_line_MHz": 2.69}, "S5": {"Vzz_1e21_V_per_m2": 3.26, "asymmetry": 0.16, "isotope": "33S", "quadrupole_coupling_size_MHz": 5.46, "highest_NQR_line_MHz": 2.74}, "S6": {"Vzz_1e21_V_per_m2": -0.101, "asymmetry": 0.55, "isotope": "33S", "quadrupole_coupling_size_MHz": 0.169, "highest_NQR_line_MHz": 0.089}, "S7": {"Vzz_1e21_V_per_m2": -0.1, "asymmetry": 0.53, "isotope": "33S", "quadrupole_coupling_size_MHz": 0.169, "highest_NQR_line_MHz": 0.088}, "S8": {"Vzz_1e21_V_per_m2": -0.082, "asymmetry": 0.33, "isotope": "33S", "quadrupole_coupling_size_MHz": 0.137, "highest_NQR_line_MHz": 0.07}, "S9": {"Vzz_1e21_V_per_m2": -2.24, "asymmetry": 0.04, "isotope": "33S", "quadrupole_coupling_size_MHz": 3.77, "highest_NQR_line_MHz": 1.88}, "S10": {"Vzz_1e21_V_per_m2": -2.21, "asymmetry": 0.05, "isotope": "33S", "quadrupole_coupling_size_MHz": 3.71, "highest_NQR_line_MHz": 1.85}}}, "ground_state": {"method": "r²SCAN", "program": "dft", "energy_above_hull_meV_per_atom": 9, "magnetic_order": "antiferromagnetic"}, "notes_on_the_results": {"notes": ["By Löwdin's projections, Mn1's d orbitals hold 5.38 electrons, and dxy + dx²−y² − (dxz + dyz)/2 − dz² is −0.01, with z along the axis of Vzz; Mn2's d orbitals hold 5.38 electrons, and dxy + dx²−y² − (dxz + dyz)/2 − dz² is −0.01, with z along the axis of Vzz. These counts move charge from anions to cations, so they compare only between sites with like neighbours, and to about 0.03 electron. A positive imbalance makes Vzz more positive, but uneven p orbitals, which aren't counted, often outweigh it.", "Where the asymmetry is near 1, Vzz's sign and axis say little.", "The remaining notes are on the crystal's structure and ground state.", "In its magnetic order, a distortion strains the crystal by up to 0.2% and shifts atoms by up to 0.02 Å, which is averaged out in the structure that is given.", "Without a U, the gap in r²SCAN of a compound with moments on an open d shell can be several times too narrow."]}, "run_times": {"this_property": ["r²SCAN single point with electric field gradients (40 atoms, 48 k-points, spin-polarised): 65 s on 16 vCPUs (AMD EPYC).", "r²SCAN single point (40 atoms, 48 k-points, spin-polarised): 78 s on 16 vCPUs (AMD EPYC).", "Together these used 38 vCPU-minutes."]}}